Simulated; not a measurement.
{"formula": "HoVB4", "space_group": "Pbam", "property": "Bader charges", "method": {"name": "r²SCAN, with Bader's analysis of the density", "program": "our DFT code", "known_error": "In our tests on ten compounds of lanthanides with 4f in the core, our DFT code's charge on the lanthanide was 0.03 to 0.08 e higher than VASP's, and no other element's differed by more."}, "notes": ["Sites are numbered by element in the order of the structure's list, and are given only where an element's atoms differ by 0.05 e or more.", "A Bader charge is not an oxidation state: in a salt it's usually smaller, and in an alloy it also counts how the atoms share the space.", "Our own script averages the atoms' charges, and gives any maximum of the density on a bond between two like atoms of a non-metal or metalloid to those atoms.", "Electrons between the atoms, as in an electride, count as an atom's unless the density has a maximum there.", "The remaining notes are on the crystal's structure and ground state.", "Ho is calculated as trivalent, with its 4f electrons held in the core, so their moment and levels are left out. Its PAW file is pslibrary's, regenerated with an added f projector that was set by agreement with VASP."], "values": {"mean_charges_e": {"Ho": 1.65, "V": 1.14, "B": -0.7}, "charges_of_unlike_sites_e": {"B1": -0.68, "B2": -0.77, "B3": -0.65, "B4": -0.68}, "mean_basin_volumes_Å3": {"Ho": 13.2, "V": 9.1, "B": 9.3}}, "structure": {"cell": {"a": 5.984, "b": 11.581, "c": 3.42}, "sites": [["Ho", "4g", 0.1241, 0.1515, 0], ["V", "4g", 0.1271, 0.4171, 0], ["B", "4h", 0.0233, 0.6922, 0.5], ["B", "4h", 0.1149, 0.5475, 0.5], ["B", "4h", 0.1357, 0.9676, 0.5], ["B", "4h", 0.2138, 0.8144, 0.5]], "relaxed_in": "r²SCAN", "starting_structure": "a calculated one from the Materials Project"}, "ground_state": {"method": "r²SCAN", "program": "our DFT code", "energy_above_hull_meV_per_atom": 0, "magnetic_order_without_4f_moments": "none"}, "run_times": {"this_property": ["Our DFT code, r²SCAN single point with Bader charges (24 atoms, 360 k-points): 25 s on 16 vCPUs (AMD EPYC)."]}}